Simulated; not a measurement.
{"formula": "ZnGa2S4", "space_group": "I-4", "property": "doping limits", "method": {"name": "r²SCAN supercells of the charged native defects, at one k-point, corrected for their size, and set against HSE06's band edges", "program": "VASP 6.6.1, with our DFT code for the band edges and the permittivity, and pydefect 0.10.1 for the correction", "known_error": "Where two crystals' limits differed by 0.75 eV or more, the one with the lower value had reached the higher measured carrier density in 26 of 26 p-type pairs, mostly against three oxides, and 36 of 47 n-type ones, and in wide gaps the limits can be too hopeful by 0.7 eV or more."}, "notes": ["The limits are from vacancies of Zn, Ga and S; interstitial Zn, Ga and S; the antisites S on Zn, S on Ga, Zn on S, Ga on S, Ga on Zn and Zn on Ga. Net charges are in brackets, with any spin. With its electrons paired, each is taken at its usual charges, or, if it has none, at growing charges of both signs, up to one that is too great for it, and beyond 4 only as far as its ions' full charges lead. Unpaired electrons are tried where one of those states has a level for them. A listed state needn't be the defect's stable one anywhere in the gap, and at a high charge may include carriers that the host traps beside it. The supercell has 56 atoms, and its images lie 10.6 Å apart. There, at one mean-value k-point, away from Γ, VASP relaxed 64 defect structures with PBEsol, and then, with r²SCAN, each defect's best at each charge that it held. A relaxation stops, often at its first step in the second functional, once it is predicted to gain under 4 meV more in the first or 8 meV in the second, and that gain is counted. One that runs out of steps may have up to 50 meV left. The size correction (after Kumagai and Oba) uses a static permittivity of 8.4 to 8.9 by axis.", "A limit is the Fermi level at which the first of these native defects costs nothing, and says nothing of whether a dopant dissolves or is shallow.", "The remaining notes are on the crystal's structure and ground state.", "The gap in r²SCAN is typically 20 to 30% too narrow, by our tests."], "structure": {"cell": {"a": 5.311, "c": 10.399}, "sites": [["Zn", "2a", 0, 0, 0], ["Ga", "2b", 0, 0, 0.5], ["Ga", "2c", 0, 0.5, 0.25], ["S", "8g", 0.241, 0.2503, 0.6301]], "relaxed_in": "r²SCAN", "starting_structure": "a calculated one from the Materials Project"}, "values": {"host_band_gap_eV": 3.54, "p_type_limit_above_valence_band_eV": 1.15, "n_type_limit_below_conduction_band_eV": 0.76, "growth_for_these_limits": "the best for each doping"}, "ground_state": {"method": "r²SCAN", "program": "our DFT code", "energy_above_hull_meV_per_atom": 0, "magnetic_order": "none"}, "notes_on_the_results": {"notes": ["Aligned by the mean electrostatic potential, HSE06's valence-band top lies 0.41 eV below r²SCAN's, and its conduction-band bottom 0.20 eV above r²SCAN's, whose gap is 2.93 eV with the supercell's settings. The chemical potentials are bounded by the crystal's competing phases, calculated in our DFT code with r²SCAN at 0 K. Any lower form of its own formula is ignored.", "p-type limit: 1.15 eV, counted from the valence-band top into the gap. With the Fermi level there, Ga on Zn (+) costs nothing. This is in the growth that favours p-type doping most, with chemical potentials, counted from the elements at 0 K, of −1.96 eV for Zn, −2.14 eV for Ga and 0.00 eV for S, in equilibrium with elemental S and solid ZnS from the Materials Project.", "In that growth, with the Fermi level at the valence-band top, the formation energies, in the order in which the donors would pin it, are −1.15 eV for Ga on Zn (+), −1.81 eV for interstitial Zn (2+), −1.68 eV for interstitial Ga (3+), 0.75 eV for Zn on S (4+), 0.43 eV for the S vacancy (2+), 0.46 eV for interstitial Ga (2+, spin 1/2), 0.88 eV for S on Zn (3+, spin 1/2), 1.24 eV for S on Zn (4+), 1.91 eV for Ga on S (5+), 1.74 eV for Ga on S (4+, spin 1/2), 1.32 eV for S on Ga (3+), 1.43 eV for Ga on S (3+), 1.09 eV for S on Ga (2+, spin 1/2), 1.10 eV for S on Zn (2+), 1.67 eV for Zn on S (3+, spin 1/2), 1.88 eV for Zn on S (2+), 1.28 eV for S on Zn (+, spin 1/2), 2.58 eV for Ga on S (2+, spin 1/2), 1.54 eV for S on Ga (+), 2.09 eV for the S vacancy (+, spin 1/2), 2.35 eV for interstitial Ga (+), 3.42 eV for Zn on S (+, spin 1/2) and 3.63 eV for Ga on S (+). Where a defect costs more at a greater charge, by these energies it never takes that charge with the Fermi level in the gap. Ga on Zn (+) has 4 S at 2.30 Å, where Zn had 4 S at 2.34 Å.", "n-type limit: 0.76 eV, counted from the conduction-band bottom into the gap. With the Fermi level there, Zn on Ga (−) and the Zn vacancy (2−) cost nothing. This is in the growth that favours n-type doping most, with chemical potentials, counted from the elements at 0 K, of −1.11 eV for Zn, −0.54 eV for Ga and −1.01 eV for S, in equilibrium with solid GaS from the Materials Project.", "In that growth, with the Fermi level at the conduction-band bottom, the formation energies, in the order in which the acceptors would pin it, are −0.76 eV for Zn on Ga (−), −1.53 eV for the Zn vacancy (2−), −0.49 eV for the Ga vacancy (3−), 0.50 eV for the S vacancy (2−), 0.88 eV for the Ga vacancy (2−, spin 1/2), 0.70 eV for the Zn vacancy (−, spin 1/2), 2.38 eV for Ga on S (3−), 3.22 eV for Zn on S (4−), 0.88 eV for Ga on Zn (−), 1.81 eV for Ga on Zn (2−, spin 1/2), 1.83 eV for Ga on S (2−, spin 1/2), 2.48 eV for Zn on S (2−), 1.26 eV for the S vacancy (−, spin 1/2), 2.69 eV for interstitial S (2−), 1.59 eV for Ga on S (−), 2.71 eV for Zn on S (−, spin 1/2) and 3.49 eV for interstitial S (−, spin 1/2). Where a defect costs more at a greater charge, by these energies it never takes that charge with the Fermi level in the gap. Zn on Ga (−) has 4 S at 2.33 Å, where Ga had 4 S at 2.29 Å.", "HSE06 often falls short in a gap this wide. DD-RSH-CAM, a hybrid whose exact exchange follows the crystal's screening in r²SCAN, puts the band edges 4.2 eV apart, by our DFT code and without spin–orbit coupling. With its edges in place of HSE06's, the same defects would give a p-type limit of 1.48 eV and an n-type limit of 1.05 eV. In our tests on four oxides and nitrides, published n-type limits lay within about 0.2 eV of DD-RSH-CAM's, and three p-type ones between the two hybrids'.", "Zn on S (3−) is left out, since it doesn't hold that charge here, and gives electrons to the conduction band or to distant atoms. Whether a defect holds a charge was tested only in PBEsol or r²SCAN, so a state that is left out might be held with the Fermi level between r²SCAN's band edge and HSE06's. A hole or an electron in a wide orbital that is made of a band's own states is taken to move with that band's edge from r²SCAN to HSE06. The formation energies above include that change, which is 0.20 eV for Ga on Zn (2−, spin 1/2)."]}, "run_times": {"this_property": ["Our DFT code, r²SCAN single point (7 atoms, 75 k-points): 6 s on 4 vCPUs (AMD EPYC).", "Our DFT code, HSE06 single point with band energies (7 atoms, 75 k-points, bands at 3 k-points): 35 s on 16 vCPUs (AMD EPYC).", "Our DFT code, r²SCAN single point with band energies (7 atoms, 128 k-points, bands at 4 k-points): 7 s on 4 vCPUs (AMD EPYC).", "Our DFT code, r²SCAN DFPT Γ-point phonons, permittivity and Born charges with their ground state (7 atoms, 5×5×5 k-mesh, further k-points of its own for the field's response): 15 s on 16 vCPUs (AMD EPYC).", "pydefect, finite-size charge corrections, 104 runs: 2 to 4 s each on 4 vCPUs, summing to 4.8 min.", "Our DFT code, r²SCAN DFPT permittivity and Born charges with their ground state (7 atoms, 5×5×5 k-mesh, further k-points of its own for the field's response): 11 s on 16 vCPUs (AMD EPYC).", "Our DFT code, RPA@r²SCAN dielectric matrix at one q-point with its ground state (7 atoms, 4 k-points, 1,316 empty bands, 150 eV screening cutoff): 50 s on 16 vCPUs (Intel Xeon).", "Our DFT code, DD-RSH-CAM single point (7 atoms, 75 k-points): 25 s on 16 vCPUs (Intel Xeon).", "Our DFT code, DD-RSH-CAM's screened stand-in single point with band energies (7 atoms, 75 k-points, bands at 3 k-points): 61 s on 16 vCPUs (AMD EPYC).", "Its runs, timed or not, include those on the perfect crystal, and any on an element, but not those behind its hull of competing phases."]}}